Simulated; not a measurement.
{"film": "amorphous In–Ga–Zn oxide (In:Ga:Zn = 2:3:1)", "defect": "one added H", "series": "Added H atoms in amorphous In–Ga–Zn oxide (In:Ga:Zn = 2:3:1), from site to site", "method": "Plane-wave PAW DFT in our DFT code, at the one k-point (¼, ¼, ¼) and at the film's own fixed lattice. r²SCAN found the structures, with the middle of a smooth cutoff at 330 eV in the searches and then at 540 eV. HSE06, DD-PBE0 and HISS are single points at those structures, at 510 eV. DD-PBE0 has 1/ε∞ = 0.282 of exact exchange, by the film's calculated ε∞, and HISS is a double range-separated hybrid. An even number of electrons was relaxed without spin, and then tested for a lower magnetic state in r²SCAN, but in the hybrids only at saddles with a narrow gap. \"HSE06, relaxed\" is no single point, but has each structure converged again in HSE06. At each charge DFT relaxed starting structures about the site, and for a full shell that stayed there a learned potential proposed more. The lowest form at the site was taken, which needn't be the lowest in the cell. Where hops were searched, it then settled, step by step, into any lower minimum that it reaches with its electrons kept, either over less than 0.2 eV or, if that minimum is no hop away, by a way no higher than its lowest hop. Values are for the settled form unless they say otherwise. H was searched throughout one sphere, of radius 3.5 Å about an O, so its forms lie at different places. At +1 it's a hydroxyl. At −1 it was searched as H⁻ on metal, and separately as a hydroxyl beside two electrons that metals trap within 4.2 Å of the H, and a level takes the lower of those in each method unless it says otherwise. That second search mostly began by drawing two metals together as the O between them made way. It had no learned potential, hops or settling, so how fast its form arises is unknown, and charge 0 wasn't started from it. A formation energy has the Fermi level at the conduction edge, counts O from ½O₂ and H from ½H₂ at rest, and has Kumagai and Oba's correction for a charge's images. A level (q/q′) is the Fermi level at which those charges tie. Levels are counted from the same method's conduction edge in the perfect cell, with its atoms at rest, so a negative one is in the gap and a positive one in the band. That edge is at Γ, from a 2×2×2 mesh. Electrons that spread over more than a quarter of the atoms are the band's, and give no value. Atoms' shares and charges, lengths and harmonic wavenumbers are r²SCAN's. A free energy adds the ideal gas and three modes for each atom that comes or goes, and no other change in the film's vibrations or edges. To see whether the glass itself had relaxed, each full shell's form was undone, with any missing O put back in the best of up to 25 holes. A form one hop away wasn't, and may include such a gain. It's the end of one of the lowest few hops, and others may end lower. In, Ga and Zn count as bonded to O within 2.65, 2.35 and 2.5 Å, and to H within 2.45, 2.2 and 2.25. A bond to O is broken or made if it passes that by 0.15 Å on both sides. Coordinates are in Å from the O, the vacant site, the H or the middle of two H.", "film's_making": "The film is modelled by 8 cubic, periodic and stoichiometric cells of 174 atoms, with no surface and no hydrogen of their own. A learned potential cooled each from a melt, at 10 K/ps from 1,900 to 700 K, at no pressure. r²SCAN relaxed the cells to zero pressure, though a cube keeps a shear stress of about 1 GPa, and aged them: it put a vacancy (neutral, and +2) or a proton at each O, or a hydride beside each metal atom, relaxed, undid that and relaxed again, and kept any form that was over 0.04 eV lower with no O–O or metal–metal bond. A wider search can still find lower ones. A sputtered or ALD film isn't made so, and its structure may differ.", "known_errors": "At 34 sites r²SCAN's search was repeated with twice the effort and another seed. Of their 60 forms, 49 kept their energy within 0.05 eV. Seven came out lower, by up to 0.4 eV (about 30% of r²SCAN's gap), and four higher, by up to 0.75. Forms in five compositions were relaxed again in cells eight times as large, in r²SCAN at the lower cutoff and with no new search. Some bare vacancies then gave their electrons to the band, and fell by 0.4 to 1.5 eV (30% of r²SCAN's gap or more), so the small cell can hold forms that a film wouldn't. They were all three neutral ones whose filled level lay within 0.3 eV of the conduction edge, three of 13 from there to 0.7, and seven of nine at +1 within 0.6, but none of 13 deeper forms. With electrons kept at the defect, 39 levels moved by 0.05 eV (root mean square; 4% of that gap), and 81 formation energies by 0.06, but 20 others, in which more than five atoms move over 0.5 Å, by 0.18 (15%). At the same structures, 16 r²SCAN levels differed in VASP by 0.04 eV, and 40 formation energies by 0.07 (root mean squares; 3 and 5% of the gap). From each method's conduction edge, 29 levels lay on average 0.57 eV higher in r²SCAN than in the RPA with G₀W₀'s edge, and 0.40 higher in HSE06 (19 and 14% of G₀W₀'s gap). DD-PBE0's and HISS's differed from the RPA's by 2 and 5% of it (root mean squares), though their gaps are 17% wider. Those tests were made before the hydroxyl was searched at −1. With about twice the starts its energy stayed within 0.05 eV at 17 of 24 sites, fell at six, by up to 0.3 eV (about 25% of r²SCAN's gap), and rose at one, by 0.4. A site then also starts from the whole cell's other minima, which lowered about one in eight, by a median of 0.3 eV and up to 1.2. Others may be missed by as much. In cells eight times as large, 20 forms with two electrons trapped beside one H were relaxed again too. Five of the nine whose filled level lay over r²SCAN's conduction edge or within 0.3 eV of it gave them to the band, but none of 11 deeper ones. With their electrons kept, their levels moved by 0.05 eV (root mean square; 3% of r²SCAN's gap). With the hydroxyl, 13 r²SCAN levels differed in VASP by 0.02 eV (2% of the gap), and 11 lay on average 0.57 eV over the RPA's, HSE06's 0.36 over, DD-PBE0's 0.04 under and HISS's 0.06 over (19, 12, 1 and 2% of G₀W₀'s gap). The correction for images puts its whole charge at the H, which by a model of two point charges lowers its level by about 0.02 eV.", "lab_check": "We found no measured thermodynamic level or formation energy of this defect in an amorphous film, so those and their trends with composition are unchecked. r²SCAN and HSE06 make H a shallow donor in crystalline ZnO, In₂O₃ and β-Ga₂O₃, as H or muonium is observed to be, while DD-PBE0 and HISS put its (+1/−1) level 0.3 eV under β-Ga₂O₃'s conduction edge. In dense amorphous InGaZnO₄ each method makes the lowest H⁺ stabler than the lowest H⁻ up to the conduction edge, in all eight cells, and in HSE06 no neutral atom was stable at any of 58 sites, as measured carriers and muons imply. A hydroxyl beside two trapped electrons, which was searched after that check, is stabler than the cell's lowest H⁺ at the edge in one of them in DD-PBE0 and HISS, and in none in r²SCAN or HSE06. With no bar set, H⁻'s filled level there (at the 50 or so sites where it stood out from the valence band) was on average 27% shallower in HSE06 than a measured state that grows with H but may be OH's, and 3 to 6% deeper in HISS and DD-PBE0. Five of hydrogen's harmonic wavenumbers in crystalline ZnO and In₂O₃ were 5.3% from measured ones in r²SCAN (root mean square, with the stretches' anharmonicity taken out), which just misses our bar of 5%. HSE06's gap of amorphous InGaZnO₄ is 21% under measured ones, and DD-PBE0's and HISS's are 8 to 9% over.", "cell": {"atoms": "In24 Ga36 Zn12 O102", "side_Å": 13.13, "film's_density_g/cm³": 5.81}, "site": "cell 6, site 147, an O that was chosen at random, apart from its cell's others", "cell's_gap_eV": {"r²SCAN": 1.62, "HSE06": 2.73, "DD-PBE0": 3.75, "HISS": 3.71, "HSE06, relaxed": 2.79}, "calculated_static_permittivity_in_the_correction": 12.9, "charges": [{"charge": "+1", "starting_structures": "56, of which 8 went to another place or bonding", "hydrogen_is": "a hydroxyl", "hydrogen": [{"nearest_O_Å": 0.989, "next_O_Å": 1.7, "between_those_O_Å": 2.68, "nearest_O's_metals": "Ga at 1.96 Å (5 O), Ga at 2.09 Å (5 O), In at 2.19 Å (6 O)", "Bader_charge_e": 0.64}], "from_the_chosen_site_Å": 2.54, "film's_change": {"furthest_move": "Ga by 1.02 Å", "move_over_0.5_Å": "2 Ga and 2 O", "bonds_broken": "1 Ga–O", "bonds_made": "3 Ga–O"}, "atoms_within_3.5_Å_xyz": "H 0.00 0.00 0.00; O -0.86 -0.41 0.28; O 1.33 0.98 -0.42; O 1.37 -1.94 -0.85; Ga -1.02 -1.12 2.09; O 0.69 0.79 2.38; Ga 2.35 -0.41 -1.02; In -2.44 1.09 0.40; Zn 0.50 1.73 -2.08; Ga 1.64 1.89 1.16; O -1.44 2.09 -1.23; Ga -2.07 -1.85 -0.63; O -1.43 -1.35 -2.49; O 0.55 -2.43 2.05; O 1.52 0.12 -2.92; O -1.90 -2.52 1.17; O -2.15 0.49 2.56; O 3.04 -1.07 1.06; Ga 2.00 -2.67 0.95", "H's_wavenumbers_cm⁻¹": [3214, 1029, 921], "formation_energy_eV": {"r²SCAN": -0.96, "HSE06": -0.68, "DD-PBE0": -0.24, "HISS": -0.24, "HSE06, relaxed": -0.64}, "of_which_the_images'_correction_in_r²SCAN_eV": 0.1, "to_add_for_a_free_energy_eV": {"for its H, against 0.05 bar of H₂": {"100 °C": 0.44}}}, {"charge": "0", "searched_without": "any start from the hydroxyl beside trapped electrons, which with one electron may be a form too, and the lowest", "starting_structures": "2, of which 1 trapped their charge elsewhere in the film and 1 gave electrons to the conduction band", "no_form": "r²SCAN found none here, and the hybrids weren't tried."}, {"charge": "−1", "searched_as": "H⁻ on metal", "starting_structures": "45, of which 11 gave electrons to the conduction band and 2 went to another place or bonding", "hydrogen_is": "H on metal", "hydrogen": [{"nearest_O_Å": 2.607, "its_metals": "Ga at 1.64 Å (3 O), In at 1.90 Å (4 O)", "Bader_charge_e": -0.46}], "from_the_chosen_site_Å": 2.8, "film's_change": {"furthest_move": "Zn by 1.14 Å", "move_over_0.5_Å": "3 Zn and 4 O", "bonds_broken": "2 In–O, 2 Ga–O and 5 Zn–O", "bonds_made": "1 In–O, 2 Ga–O and 4 Zn–O"}, "atoms_within_3.5_Å_xyz": "H 0.00 0.00 0.00; Ga 1.21 1.07 0.29; In -1.40 -0.79 1.02; O -0.46 -2.56 0.14; O -0.30 -0.71 -2.52; O 0.38 2.04 1.64; O 1.30 1.91 -1.38; O 2.26 -0.84 -1.25; O -2.34 1.14 1.07; O 2.50 0.16 1.29; Ga 0.01 -2.37 -1.66; O -0.26 -0.43 3.00; In 1.63 0.42 -2.87; O -2.88 0.41 -1.64; Ga -2.70 1.90 -0.59; Zn 1.73 -0.79 2.81; O -1.36 3.20 -0.24", "H's_wavenumbers_cm⁻¹": [1760, 992, 638], "formation_energy_eV": {"r²SCAN": 0.65, "HSE06": 0.4, "DD-PBE0": -0.08, "HISS": -0.16, "HSE06, relaxed": 0.36}, "of_which_the_images'_correction_in_r²SCAN_eV": 0.07, "a_lower_form_one_hop_away": {"hop": "H moves among the metals", "barrier_in_r²SCAN_eV": 0.74, "formation_energy_eV": {"r²SCAN": 0.56, "HSE06": 0.32, "DD-PBE0": -0.15, "HISS": -0.21, "HSE06, relaxed": 0.28}}}, {"charge": "−1", "searched_as": "a hydroxyl beside two trapped electrons", "starting_structures": "102, of which 45 gave electrons to the conduction band, 7 went to another place or bonding and 8 trapped their charge elsewhere in the film", "hydrogen_is": "a hydroxyl", "hydrogen": [{"nearest_O_Å": 0.981, "next_O_Å": 1.83, "between_those_O_Å": 2.78, "nearest_O's_metals": "Ga at 1.94 Å (5 O), Zn at 2.04 Å (6 O)", "Bader_charge_e": 0.62}], "trapped_electrons": {"of_the_highest_filled_level": "Ga with 3 O has 22% (and gains 0.67 e), In with 5 O has 16% (and gains 0.51 e)", "closest_of_those_metals": "Ga–In at 2.65 Å, against 3.50 in the perfect film"}, "from_the_chosen_site_Å": 2.96, "film's_change": {"furthest_move": "O by 2.78 Å", "move_over_0.5_Å": "3 O and 2 Ga", "bonds_broken": "4 In–O and 3 Ga–O", "bonds_made": "1 In–O, 3 Ga–O and 1 Zn–O"}, "atoms_within_3.5_Å_xyz": "H 0.00 0.00 0.00; O 0.17 0.45 -0.85; O -0.66 -0.36 1.67; Ga 1.13 -0.76 -2.02; O -0.54 -1.83 -1.69; Zn 1.43 2.03 -0.59; In -1.36 1.60 1.83; O -0.33 2.76 0.32; O 2.33 -1.51 0.50; Ga -1.43 2.31 -1.24; Ga -2.07 -1.71 1.46; O 2.59 1.51 0.90; O -2.75 1.51 0.00; O 2.70 0.41 -1.60; Ga -1.62 -0.67 -2.67; Ga 3.32 0.00 0.22", "H's_wavenumbers_cm⁻¹": [3411, 1068, 858], "trapped_electrons'_Kohn–Sham_level_eV": {"r²SCAN": -1.14, "HSE06": -1.85, "DD-PBE0": -2.78, "HISS": -2.49, "HSE06, relaxed": -1.93}, "formation_energy_eV": {"r²SCAN": 0.21, "HSE06": -0.01, "DD-PBE0": -0.44, "HISS": -0.35, "HSE06, relaxed": -0.06}, "of_which_the_images'_correction_in_r²SCAN_eV": 0.07, "relaxed_at_+1,_in_r²SCAN_at_the_lower_cutoff": {"over_the_form_given_at_+1_eV": 2.59, "film's_furthest_atom_from_its_first_place_Å": 2.86}}], "level_(+1/−1)_from_the_conduction_edge_eV": {"r²SCAN": 0.59, "HSE06": 0.33, "DD-PBE0": -0.1, "HISS": -0.05, "HSE06, relaxed": 0.29}, "that_level_with_each_form_at_−1_eV": {"searched as H⁻ on metal": {"r²SCAN": 0.81, "HSE06": 0.54, "DD-PBE0": 0.08, "HISS": 0.04, "HSE06, relaxed": 0.5}, "searched as a hydroxyl beside two trapped electrons": {"r²SCAN": 0.59, "HSE06": 0.33, "DD-PBE0": -0.1, "HISS": -0.05, "HSE06, relaxed": 0.29}}, "that_level_with_the_lower_forms_one_hop_away_eV": {"r²SCAN": 0.59, "HSE06": 0.33, "DD-PBE0": -0.1, "HISS": -0.05, "HSE06, relaxed": 0.29}, "stable_charge_at_the_conduction_edge,_before_any_hop": {"r²SCAN": "+1", "HSE06": "+1", "DD-PBE0": "−1", "HISS": "−1", "HSE06, relaxed": "+1"}, "those_methods_agree_on_it": false, "notes": ["At charge +1, the film doesn't go back once the defect is undone, but in r²SCAN stays 0.14 eV over where it began.", "In the first form at −1, the film doesn't go back once the defect is undone, but in r²SCAN stays 0.19 eV over where it began.", "In the second form at −1, the film doesn't go back once the defect is undone, but in r²SCAN stays 2.95 eV over where it began."], "note_on_the_runs": "A run of rough relaxations has up to four, with the time of all and the steps of the longest.", "run_times": ["rough r²SCAN relaxations of a search, in our DFT code, 61 runs (174 to 175 atoms): 66 to 2,511 s each on 4 vCPUs (AMD EPYC, Intel Xeon).", "relaxations with a learned potential, and not DFT, 2 runs (175 atoms): 6 to 7 s each on one shared H100.", "r²SCAN relaxation and single point, in our DFT code, 7 runs (174 to 175 atoms): 164 to 547 s each on 8 vCPUs (AMD EPYC, Intel Xeon).", "single points in HSE06, DD-PBE0, HISS, with the search for lower states, in our DFT code, 2 runs (175 atoms): 779 to 1,735 s each on 16 vCPUs (AMD EPYC, Intel Xeon).", "HSE06 relaxation and single point, in our DFT code, 2 runs (175 atoms): 430 to 815 s each on 16 vCPUs (AMD EPYC, Intel Xeon).", "r²SCAN force constants by finite differences, in our DFT code, 3 runs (175 atoms): 444 to 555 s each on 8 vCPUs (AMD EPYC, Intel Xeon).", "the molecule H₂ in each method, in our DFT code (2 atoms): 59 s on one H200.", "single points in HSE06, DD-PBE0, HISS, with the search for lower states, in our DFT code, 2 runs (174 to 175 atoms): 48 to 59 s each on one H100.", "HSE06 relaxation and single point, in our DFT code, 2 runs (174 to 175 atoms): 30 to 37 s each on one H100.", "single points in r²SCAN, HSE06, DD-PBE0, HISS, with the search for lower states, in our DFT code (174 atoms): 141 s on one H100.", "single points in HSE06, with the search for lower states, in our DFT code (174 atoms): 43 s on one H100."]}